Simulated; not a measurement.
{"formula": "BaMgSn3", "space_group": "I-4m2", "property": "relaxed structure and formation energy", "method": {"name": "r²SCAN", "program": "dft", "known_error": "On alloys and other crystals with few anions or none in our tests, it missed measured formation enthalpies by 0.05 eV per atom and volumes by 1.5% on average. Its competing phases and elements may have used any of our builds. Put on one zero, their energies agreed within 0.13 meV per atom in nine of ten, but about one magnetic run in fifty ended in another state."}, "notes": ["The values with spin–orbit coupling rest on a further run, with no atom moved. All the others leave it out.", "The hull is built from a list of measured and predicted phases of these elements, in the same method. Most of those were relaxed by a learned potential and then loosely by DFT, which in a few left the potential's cell as it was.", "The states at the Fermi level are averaged over about 0.1 eV.", "A label such as Sn1 counts that element's sites, in the structure's order.", "The formation energy is relative to bcc Ba, hcp Mg and grey Sn.", "Our list of phases has no other structure of this formula, so none was compared.", "r²SCAN puts grey tin, the reference for Sn, about 0.1 eV per atom too far below white tin, the metal (against the real difference in Mehl et al., arXiv:2010.07168). So a metal's formation energy can be about 0.1 eV too high for each Sn atom, as our fit to measured intermetallics also finds, with a wide scatter. That changes its energy above the hull only where elemental Sn is a competing phase."], "values": {"formation_energy_eV_per_atom": -0.437, "energy_above_hull_meV_per_atom": 62, "cohesive_energy_eV_per_atom": 3.14, "band_gap_eV": 0.0, "states_at_fermi_level_per_eV_per_atom": 0.25, "unenhanced_sommerfeld_coefficient_mJ_per_K2_per_mol_of_atoms": 0.6, "density_g_per_cm3": 5.47, "volume_Å3_per_atom": 31.44, "magnetic_order": "none", "formation_energy_with_spin_orbit_eV_per_atom": -0.437, "band_gap_with_spin_orbit_eV": 0.0, "states_at_fermi_level_with_spin_orbit_per_eV_per_atom": 0.26, "dimensions_of_bonding": 3, "is_polar": false, "nearest_neighbours_Å": {"Mg–Sn": 3.0, "Sn–Sn": 3.0, "Ba–Sn": 3.79}, "neighbours": {"Ba": "12 Sn (8 at 3.79 and 4 at 4.08 Å) and 4 Mg at 4.08 Å", "Mg": "8 Sn (4 at 3.00 and 4 at 3.47 Å) and 4 Ba at 4.08 Å", "Sn1": "4 Sn at 3.00 Å, 4 Mg at 3.47 Å and 4 Ba at 4.08 Å", "Sn2": "2 Mg at 3.00 Å, 3 Sn (2 at 3.00 and 1 at 3.06 Å) and 4 Ba at 3.79 Å"}, "lowest_mixture_of_other_formulas": [{"formula": "BaSn2", "space_group": "P-3m1", "share_of_atoms": 0.45, "formation_energy_eV_per_atom": -0.696, "structure_is_from": "the Materials Project"}, {"formula": "BaMg4Sn3", "space_group": "P4/mmm", "share_of_atoms": 0.4, "formation_energy_eV_per_atom": -0.464, "structure_is_by_analogy": true}, {"formula": "Sn", "share_of_atoms": 0.15}], "energy_above_that_mixture_meV_per_atom": 62}, "structure": {"cell": {"a": 4.909, "c": 13.046}, "sites": [["Ba", "2a", 0, 0, 0], ["Mg", "2c", 0, 0.5, 0.25], ["Sn", "2d", 0, 0.5, 0.75], ["Sn", "4e", 0, 0, 0.3827]], "relaxed_in": "r²SCAN", "before_relaxation": {"source": "a calculated one from the Alexandria database", "space_group": "C2", "cell": {"a": 6.972, "b": 6.95, "c": 7.396, "beta": 117.16}, "sites": [["Ba", "2a", 0, 0, 0], ["Mg", "2b", 0, 0.7515, 0.5], ["Sn", "2b", 0, 0.2469, 0.5], ["Sn", "4c", 0.1162, 0.5001, 0.2316]]}}, "notes_on_the_results": {"notes": ["DFT reaches this structure both by itself and after a learned potential has taken the relaxation's first steps. No distortion of lower symmetry was looked for, except any that an order of spins or orbitals brings, so the crystal may be unstable against one.", "The crystal's relaxation began in space group C2 with 5 atoms in the primitive cell, and ended within 0.03 Å of the higher symmetry of space group I-4m2.", "The relaxed crystal is itself among the listed phases, one from Alexandria.", "No moments survive from a start with parallel spins.", "Its electrons could fill whole bands, but these overlap the next by at least 1.06 eV."]}, "run_times": {"relaxation_and_ground_state": ["The learned potential PET-MAD, first guess at the structure, which DFT may not use (5 atoms): 11 s on 4 vCPUs (AMD EPYC).", "r²SCAN single point, 4 runs (5 atoms): from 8 s (243 k-points, light settings) to 21 s (243 k-points, spin-polarised, light settings) on 4 vCPUs (AMD EPYC), summing to 54 s.", "r²SCAN relaxation, 3 runs (5 atoms): from 6 s (243 k-points, 2 steps) to 25 s (576 k-points, 6 steps) on 16 vCPUs (AMD EPYC), summing to 51 s.", "r²SCAN relaxation (5 atoms, 96 k-points, 5 steps): 13 s on 4 vCPUs (AMD EPYC).", "r²SCAN single point with band energies (5 atoms, 288 k-points, bands at 398 k-points): 15 s on 16 vCPUs (AMD EPYC).", "r²SCAN single point with density of states (5 atoms, 144 k-points, 1,152-point k-mesh for the density of states): 7 s on 16 vCPUs (AMD EPYC).", "r²SCAN+SOC single point with density of states (5 atoms, 144 k-points, 1,152-point k-mesh for the density of states): 21 s on 16 vCPUs (AMD EPYC).", "Together these used 30 vCPU-minutes."]}}